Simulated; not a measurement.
{"formula": "Sc5PtAu4", "space_group": "P4/mmm", "property": "relaxed structure and formation energy", "method": {"name": "r²SCAN", "program": "our DFT code", "known_error": "On alloys and other crystals with few anions or none in our tests, it missed measured formation enthalpies by 0.05 eV per atom and volumes by 1.5% on average. Its competing phases and elements may have used any of our builds. Put on one zero, their energies agreed within 0.13 meV per atom in nine of ten, but about one magnetic run in fifty ended in another state."}, "notes": ["A learned potential took the relaxation's first steps, and DFT finished it. No distortion of lower symmetry was looked for, except any that an order of spins or orbitals brings, so the crystal may be unstable against one.", "The values with spin–orbit coupling rest on a further run, with no atom moved. All the others leave it out. In our tests on six compounds, our DFT code and VASP differed by 0.01 eV per atom on average in the coupling's effect on the formation energy.", "The hull is built from a list of measured and predicted phases of these elements, in the same method. Most of those were relaxed by a learned potential and then loosely by DFT, which in a few left the potential's cell as it was.", "In our tests the cohesive energies of 22 transition metals missed by 0.4 eV per atom on average, and a compound carries its elements' errors in proportion.", "The states at the Fermi level are averaged over about 0.1 eV.", "A label such as Sc1 counts that element's sites, in the structure's order.", "The formation energy is relative to hcp Sc (ferromagnetic in r²SCAN, unlike the real metal; the moments lower that metal by about 40 meV per Sc atom), fcc Pt and fcc Au.", "Our list of phases has no other structure of this formula, so none was compared."], "structure": {"cell": {"a": 3.359, "c": 16.868}, "sites": [["Sc", "1a", 0, 0, 0], ["Sc", "2g", 0, 0, 0.2025], ["Sc", "2g", 0, 0, 0.4058], ["Pt", "1d", 0.5, 0.5, 0.5], ["Au", "2h", 0.5, 0.5, 0.1002], ["Au", "2h", 0.5, 0.5, 0.3035]], "relaxed_in": "r²SCAN", "before_relaxation": {"source": "a calculated one from the Alexandria database", "space_group": "P4/mmm", "cell": {"a": 3.388, "c": 16.875}, "sites": [["Sc", "1a", 0, 0, 0], ["Sc", "2g", 0, 0, 0.2029], ["Sc", "2g", 0, 0, 0.4056], ["Pt", "1d", 0.5, 0.5, 0.5], ["Au", "2h", 0.5, 0.5, 0.1006], ["Au", "2h", 0.5, 0.5, 0.3034]]}}, "values": {"formation_energy_eV_per_atom": -0.946, "energy_above_hull_meV_per_atom": 6, "cohesive_energy_eV_per_atom": 4.9, "band_gap_eV": 0.0, "states_at_fermi_level_per_eV_per_atom": 0.57, "unenhanced_sommerfeld_coefficient_mJ_per_K2_per_mol_of_atoms": 1.35, "density_g_per_cm3": 10.54, "volume_Å3_per_atom": 19.04, "magnetic_order": "none", "formation_energy_with_spin_orbit_eV_per_atom": -0.967, "band_gap_with_spin_orbit_eV": 0.0, "states_at_fermi_level_with_spin_orbit_per_eV_per_atom": 0.58, "dimensions_of_bonding": 3, "is_polar": false, "nearest_neighbours_Å": {"Sc–Pt": 2.86, "Sc–Au": 2.92}, "neighbours": {"Sc1": "8 Au at 2.92 Å and 6 Sc (4 at 3.36 and 2 at 3.42 Å)", "Sc2": "8 Au (4 at 2.92 and 4 at 2.94 Å) and 6 Sc (4 at 3.36, 1 at 3.42 and 1 at 3.43 Å)", "Sc3": "4 Pt at 2.86 Å, 4 Au at 2.94 Å and 6 Sc (1 at 3.18, 4 at 3.36 and 1 at 3.43 Å)", "Pt": "8 Sc at 2.86 Å, 2 Au at 3.31 Å and 4 Pt at 3.36 Å", "Au1": "8 Sc (4 at 2.92 and 4 at 2.94 Å) and 6 Au (4 at 3.36, 1 at 3.38 and 1 at 3.43 Å)", "Au2": "8 Sc (4 at 2.92 and 4 at 2.94 Å), 1 Pt at 3.31 Å and 5 Au (4 at 3.36 and 1 at 3.43 Å)"}, "lowest_mixture_of_other_formulas": [{"formula": "ScAu", "space_group": "Cmcm", "share_of_atoms": 0.8, "formation_energy_eV_per_atom": -0.86, "structure_is_by_analogy": true}, {"formula": "ScPt", "space_group": "Cmcm", "share_of_atoms": 0.2, "formation_energy_eV_per_atom": -1.32, "structure_is_from": "OQMD"}], "energy_above_that_mixture_meV_per_atom": 6}, "notes_on_the_results": {"notes": ["The ScAu in the mixture lies 5 meV per atom below a measured form, which is in space group Pm-3m (COD 1510291).", "The ScPt in the mixture lies 15 meV per atom below a measured form, which is in space group Pm-3m (COD 1523662).", "The relaxed crystal is itself among the listed phases, one from Alexandria.", "No lower state came from starting with parallel or opposed spins."]}, "run_times": {"relaxation_and_ground_state": ["The learned potential PET-MAD, first guess at the structure, which DFT may not use (10 atoms): 19 s on 4 vCPUs (AMD EPYC).", "Our DFT code, r²SCAN single point, 11 runs (10 atoms): from 12 s (50 k-points, spin-polarised) to 32 s (256 k-points, spin-polarised, light settings) on 4 vCPUs (AMD EPYC), summing to 3.9 min.", "Our DFT code, r²SCAN single point, 2 runs (20 atoms, 128 k-points, spin-polarised, light settings): 13 to 19 s each on 16 vCPUs (AMD EPYC).", "Our DFT code, r²SCAN relaxation (10 atoms, 256 k-points, 4 steps): 8 s on 16 vCPUs (AMD EPYC).", "Our DFT code, r²SCAN single point with band energies (10 atoms, 256 k-points, bands at 141 k-points): 11 s on 16 vCPUs (AMD EPYC).", "Our DFT code, r²SCAN single point with density of states (10 atoms, 98 k-points, 784-point k-mesh for the density of states): 24 s on 4 vCPUs (AMD EPYC).", "Our DFT code, r²SCAN+SOC single point with density of states (10 atoms, 98 k-points, 784-point k-mesh for the density of states): 23 s on 16 vCPUs (AMD EPYC).", "Together these used 38 vCPU-minutes."]}}